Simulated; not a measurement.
{"formula": "La2NIBr2", "space_group": "C2/m", "property": "relaxed structure and formation energy", "method": {"name": "r²SCAN+rVV10", "program": "dft"}, "notes": ["A learned potential took the relaxation's first steps, and DFT finished it. No distortion of lower symmetry was looked for, except any that an order of spins or orbitals brings, so the crystal may be unstable against one.", "The values with spin–orbit coupling rest on a further run, with no atom moved. All the others leave it out.", "The hull is built from a list of measured and predicted phases of these elements, in the same method. Most of those were relaxed by a learned potential and then loosely by DFT, which in a few left the potential's cell as it was.", "A label such as La1 counts that element's sites, in the structure's order.", "Our list of phases has no other structure of this formula, so none was compared.", "The gap of a halide in r²SCAN+rVV10 is typically 25 to 35% too narrow, by our tests."], "values": {"formation_energy_eV_per_atom": -2.069, "energy_above_hull_meV_per_atom": 49, "cohesive_energy_eV_per_atom": 5.01, "band_gap_eV": 2.04, "gap_is_direct": false, "least_direct_gap_eV": 2.3, "density_g_per_cm3": 5.36, "volume_Å3_per_atom": 29.9, "magnetic_order": "none", "formation_energy_with_spin_orbit_eV_per_atom": -2.064, "band_gap_with_spin_orbit_eV": 2.03, "least_direct_gap_with_spin_orbit_eV": 2.16, "dimensions_of_bonding": 3, "is_polar": false, "nearest_neighbours_Å": {"La–N": 2.37, "La–Br": 3.03, "La–I": 3.35}, "neighbours": {"La1": "2 N at 2.37 and 2.38 Å (82° apart) and 5 Br (2 at 3.03, 2 at 3.06 and 1 at 3.52 Å)", "La2": "2 N at 2.50 Å (113° apart), 2 Br at 3.04 and 3.06 Å and 3 I at 3.35 Å", "N": "4 La (1 at 2.37, 1 at 2.38 and 2 at 2.50 Å)", "I": "3 La at 3.35 Å", "Br1": "4 La (3 at 3.06 and 1 at 3.52 Å)", "Br2": "3 La (2 at 3.03 and 1 at 3.04 Å)"}, "shortest_distances_of_other_pairs_Å": {"La–La": 3.6}, "lowest_mixture_of_other_formulas": [{"formula": "La2NBr3", "space_group": "I4_1/a", "share_of_atoms": 0.667, "formation_energy_eV_per_atom": -2.248, "structure_is_by_analogy": true}, {"formula": "La2NI3", "space_group": "P-1", "share_of_atoms": 0.333, "formation_energy_eV_per_atom": -1.859, "structure_is_by_analogy": true}], "energy_above_that_mixture_meV_per_atom": 49}, "structure": {"cell": {"a": 16.91, "b": 4.162, "c": 11.545, "beta": 118}, "sites": [["La", "4i", 0.0881, 0, 0.4542], ["La", "4i", 0.3694, 0, 0.2209], ["N", "4i", 0.0705, 0, 0.6472], ["I", "4i", 0.1486, 0, 0.0176], ["Br", "4i", 0.2698, 0, 0.3841], ["Br", "4i", 0.4432, 0, 0.7537]], "relaxed_in": "r²SCAN+rVV10", "before_relaxation": {"source": "a calculated one from the Open Quantum Materials Database", "space_group": "C2/m", "cell": {"a": 18.066, "b": 4.182, "c": 11.874, "beta": 120.52}, "sites": [["La", "4i", 0.0816, 0, 0.4558], ["La", "4i", 0.369, 0, 0.2227], ["N", "4i", 0.0703, 0, 0.6463], ["I", "4i", 0.1568, 0, 0.0147], ["Br", "4i", 0.28, 0, 0.3861], ["Br", "4i", 0.4533, 0, 0.7508]]}}, "notes_on_the_results": {"notes": ["Through its 2 N and 5 Br, La1 shares edges with 9 La, and a corner with 1 La. Through its 2 N, 3 I and 2 Br, La2 shares edges with 8 La, and a corner with 1 La.", "The crystal's strongest bonds, judged by their lengths, formed layers before its relaxation, and now form a three-dimensional network. A bond that joins them, La–Br, has shortened from 4.07 to 3.52 Å.", "The formation energy is relative to double hcp La, N₂ molecules, solid I₂ and solid Br₂.", "No moments survive from a start with parallel spins.", "The band gap is indirect, from the zone-boundary point k = (0.5, 0.5, 0) to the zone-boundary point k = (1, 0, 0). The least direct gap lies at the zone-boundary point k = (1, 0, 0). Here k is in the reciprocal axes of the conventional cell."], "on_the_method": {"known_error": "On compounds with a large volume per atom in our tests, it missed measured formation enthalpies by 0.06 eV per atom and volumes by 1.7% on average. Its competing phases and elements may have used any of our builds. Put on one zero, their energies agreed within 0.13 meV per atom in nine of ten, but about one magnetic run in fifty ended in another state."}}, "run_times": {"relaxation_and_ground_state": ["The learned potential PET-MAD, first guess at the structure, which DFT may not use (12 atoms): 10 s on 4 vCPUs (AMD EPYC).", "r²SCAN+rVV10 single point, 2 runs (12 atoms): 14 s (24 k-points) and 19 s (36 k-points, spin-polarised) on 4 vCPUs (Intel Xeon).", "r²SCAN+rVV10 single point (12 atoms, 108 k-points): 10 s on 16 vCPUs (Intel Xeon).", "r²SCAN+rVV10 relaxation (12 atoms, 36 k-points, 6 steps): 9 s on 16 vCPUs (Intel Xeon).", "r²SCAN+rVV10 single point with band energies (12 atoms, 36 k-points, bands at 53 k-points): 5 s on 16 vCPUs (AMD EPYC).", "r²SCAN+rVV10 single point with band energies (12 atoms, 36 k-points, bands at 12 k-points): 22 s on 4 vCPUs (Intel Xeon).", "r²SCAN+rVV10+SOC single point with band energies (12 atoms, 24 k-points, bands at 11 k-points): 19 s on 16 vCPUs (Intel Xeon).", "Together these used 16 vCPU-minutes."]}}